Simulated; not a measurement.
{"formula": "BaCaSnBr6", "space_group": "P4_2nm", "property": "Bader charges", "method": {"name": "r²SCAN+rVV10, with Bader's analysis of the density", "program": "our DFT code", "known_error": "In our tests on over 100 crystals, our DFT code's and VASP's mean charges of an element differed by 0.01 e in the median, and by about 0.3 e at most, in perchlorates, where our DFT code's match a calculation with all the electrons."}, "notes": ["A Bader charge is not an oxidation state: in a salt it's usually smaller, and in an alloy it also counts how the atoms share the space.", "Our own script averages the atoms' charges, and gives any maximum of the density on a bond between two like atoms of a non-metal or metalloid to those atoms.", "The values leave out spin–orbit coupling.", "The remaining notes are on the crystal's structure and ground state.", "The gap of a halide in r²SCAN+rVV10 is typically 25 to 35% too narrow, by our tests.", "With spin–orbit coupling a gap in r²SCAN+rVV10 is usually too narrow, so it needn't be nearer the real one than the gap without."], "values": {"mean_charges_e": {"Ba": 1.58, "Ca": 1.57, "Sn": 1.24, "Br": -0.73}, "mean_basin_volumes_Å3": {"Ba": 28.5, "Ca": 14.0, "Sn": 23.9, "Br": 43.9}}, "structure": {"cell": {"a": 7.038, "c": 13.724}, "sites": [["Ba", "2a", 0, 0, 0], ["Ca", "2a", 0, 0, 0.3332], ["Sn", "2a", 0, 0, 0.6676], ["Br", "4c", 0.1831, 0.1831, 0.4962], ["Br", "4c", 0.2019, 0.2019, 0.1814], ["Br", "4c", 0.2087, 0.2087, 0.8231]], "relaxed_in": "r²SCAN+rVV10", "starting_structure": "a calculated one from the Alexandria database"}, "ground_state": {"method": "r²SCAN+rVV10", "program": "our DFT code", "energy_above_hull_meV_per_atom": 83, "magnetic_order": "none"}, "notes_on_the_results": {"notes": ["The basins leave out 3% of the cell, where the density is under 0.001 electrons per bohr³."]}, "run_times": {"this_property": ["Our DFT code, r²SCAN+rVV10 single point with Bader charges (18 atoms, 64 k-points): 65 s on 4 vCPUs (Intel Xeon)."]}}